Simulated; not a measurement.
{"series": "The ions of LaEt₃₋ₙ(OH)ₙ, in the gas", "what_changes": "the number of Et ligands that OH replaces, n", "about": "These values are gathered from the members' own records, and the series may have further members that aren't given here. A pair of members is compared in the methods that have both. The methods disagree on it if two put it in opposite orders, each by more than any stated margin, and it's otherwise too close to tell if one is within that margin. Signs are counted likewise. A percentage is null where the mean size is within the margin. Agreement between methods doesn't show that they're right.", "quantities": [{"quantity": "the vertical ionisation energy, in eV", "methods_and_checks": ["Single points in PySCF, in a triple-zeta basis with diffuse functions (quadruple zeta for CCSD(T)), on ωB97X-D3(BJ) structures, with a shared spin–orbit shift and, unless the value is vertical, zero-point energy. A member may never have been made. The check that follows covers only the members that are marked as within it. On 24 measured vertical ionisation energies of transition metals' compounds (d⁰ and d¹⁰ halides and oxides, metallocenes and two carbonyls), ωB97M-V is off by a mean of 0.22 eV (2.3%), which passes the limit of 5% that was set beforehand, as do its trends."], "members": [{"member": "LaEt3", "note": "LaEt3 has 3 further La–C contacts at a bonding distance (2.90 Å) and 3 further La–H contacts at a bonding distance (2.45 Å).", "ωB97M-V": 7.49, "PBE0-D3(BJ)": 7.16, "r²SCAN-D4": 6.94, "B2GP-PLYP-D3(BJ)": 7.38, "CCSD(T)": 7.45}, {"member": "LaEt2(OH)", "note": "LaEt2(OH) has 2 further La–C contacts at a bonding distance (2.91, 2.92 Å) and 2 further La–H contacts at a bonding distance (2.51 Å).", "ωB97M-V": 7.59, "PBE0-D3(BJ)": 7.29, "r²SCAN-D4": 7.08, "B2GP-PLYP-D3(BJ)": 7.49, "CCSD(T)": 7.57}, {"member": "La(OH)3", "ωB97M-V": 10.34, "PBE0-D3(BJ)": 9.66, "r²SCAN-D4": 9.24, "B2GP-PLYP-D3(BJ)": 10.1, "CCSD(T)": 10.41}], "agreement": {"margin": 0.05, "all methods": {"on_each_member's_sign": {"agree": 3, "disagree": 0}, "on_each_pair's_order": {"agree": 3, "disagree": 0}}, "PBE0-D3(BJ) against ωB97M-V": {"on_each_member's_sign": {"agree": 3, "disagree": 0}, "on_each_pair's_order": {"agree": 3, "disagree": 0}, "mean_difference": -0.437, "mean_absolute_difference_as_percent_of_the_mean_size": 5.2, "mean_absolute_difference_in_changes_between_members_as_percent_of_their_mean_size": 13.3}, "r²SCAN-D4 against ωB97M-V": {"on_each_member's_sign": {"agree": 3, "disagree": 0}, "on_each_pair's_order": {"agree": 3, "disagree": 0}, "mean_difference": -0.72, "mean_absolute_difference_as_percent_of_the_mean_size": 8.5, "mean_absolute_difference_in_changes_between_members_as_percent_of_their_mean_size": 20.7}, "B2GP-PLYP-D3(BJ) against ωB97M-V": {"on_each_member's_sign": {"agree": 3, "disagree": 0}, "on_each_pair's_order": {"agree": 3, "disagree": 0}, "mean_difference": -0.15, "mean_absolute_difference_as_percent_of_the_mean_size": 1.8, "mean_absolute_difference_in_changes_between_members_as_percent_of_their_mean_size": 4.9}, "CCSD(T) against ωB97M-V": {"on_each_member's_sign": {"agree": 3, "disagree": 0}, "on_each_pair's_order": {"agree": 3, "disagree": 0}, "mean_difference": 0.00333, "mean_absolute_difference_as_percent_of_the_mean_size": 0.5, "mean_absolute_difference_in_changes_between_members_as_percent_of_their_mean_size": 3.9}}}, {"quantity": "the adiabatic ionisation energy, in eV", "methods_and_checks": ["Single points in PySCF, in a triple-zeta basis with diffuse functions (quadruple zeta for CCSD(T)), on ωB97X-D3(BJ) structures, with a shared spin–orbit shift and, unless the value is vertical, zero-point energy. A member may never have been made. Each ion has the lowest form that any start reached. Other isomers weren't searched for, and may lie lower. The check that follows covers only the members that are marked as within it. On 23 measured adiabatic ionisation energies of transition metals' compounds (small oxides, carbonyls, Cp compounds and three monofluorides), ωB97M-V is off by a mean of 0.22 eV (2.9%), which passes the limit of 5% that was set beforehand, as do its trends."], "members": [{"member": "LaEt3", "note": "LaEt3 has 3 further La–C contacts at a bonding distance (2.90 Å) and 3 further La–H contacts at a bonding distance (2.45 Å).", "ωB97M-V": 6.61, "PBE0-D3(BJ)": 6.49, "r²SCAN-D4": 6.4, "B2GP-PLYP-D3(BJ)": 6.52, "CCSD(T)": 6.61}, {"member": "LaEt2(OH)", "note": "LaEt2(OH) has 2 further La–C contacts at a bonding distance (2.91, 2.92 Å) and 2 further La–H contacts at a bonding distance (2.51 Å).", "ωB97M-V": 6.57, "PBE0-D3(BJ)": 6.46, "r²SCAN-D4": 6.33, "B2GP-PLYP-D3(BJ)": 6.51, "CCSD(T)": 6.58}, {"member": "La(OH)3", "ωB97M-V": 9.18, "PBE0-D3(BJ)": 8.95, "r²SCAN-D4": 8.77, "B2GP-PLYP-D3(BJ)": 9.25, "CCSD(T)": 9.34}], "agreement": {"margin": 0.05, "all methods": {"on_each_member's_sign": {"agree": 3, "disagree": 0}, "on_each_pair's_order": {"agree": 2, "disagree": 0, "too_close_to_tell": 1}}, "PBE0-D3(BJ) against ωB97M-V": {"on_each_member's_sign": {"agree": 3, "disagree": 0}, "on_each_pair's_order": {"agree": 2, "disagree": 0, "too_close_to_tell": 1}, "mean_difference": -0.153, "mean_absolute_difference_as_percent_of_the_mean_size": 2.1, "mean_absolute_difference_in_changes_between_members_as_percent_of_their_mean_size": 4.6}, "r²SCAN-D4 against ωB97M-V": {"on_each_member's_sign": {"agree": 3, "disagree": 0}, "on_each_pair's_order": {"agree": 2, "disagree": 0, "too_close_to_tell": 1}, "mean_difference": -0.287, "mean_absolute_difference_as_percent_of_the_mean_size": 3.8, "mean_absolute_difference_in_changes_between_members_as_percent_of_their_mean_size": 7.7}, "B2GP-PLYP-D3(BJ) against ωB97M-V": {"on_each_member's_sign": {"agree": 3, "disagree": 0}, "on_each_pair's_order": {"agree": 2, "disagree": 0, "too_close_to_tell": 1}, "mean_difference": -0.0267, "mean_absolute_difference_as_percent_of_the_mean_size": 1.0, "mean_absolute_difference_in_changes_between_members_as_percent_of_their_mean_size": 6.1}, "CCSD(T) against ωB97M-V": {"on_each_member's_sign": {"agree": 3, "disagree": 0}, "on_each_pair's_order": {"agree": 2, "disagree": 0, "too_close_to_tell": 1}, "mean_difference": 0.0567, "mean_absolute_difference_as_percent_of_the_mean_size": 0.8, "mean_absolute_difference_in_changes_between_members_as_percent_of_their_mean_size": 6.1}}}, {"quantity": "the adiabatic electron affinity, in eV", "methods_and_checks": ["Single points in PySCF, in a triple-zeta basis with diffuse functions (quadruple zeta for CCSD(T)), on ωB97X-D3(BJ) structures, with a shared spin–orbit shift and, unless the value is vertical, zero-point energy. A member may never have been made. Each ion has the lowest form that any start reached. Other isomers weren't searched for, and may lie lower. The check that follows covers only the members that are marked as within it. On 36 measured adiabatic electron affinities of transition metals' compounds (mostly oxides and carbonyls, with only two halides), ωB97M-V is off by a mean of 0.20 eV (9.8%), which passes the limit of 12% that was set beforehand, as do its trends."], "members": [{"member": "LaEt3", "note": "LaEt3 has 3 further La–C contacts at a bonding distance (2.90 Å) and 3 further La–H contacts at a bonding distance (2.45 Å).", "ωB97M-V": 0.08, "PBE0-D3(BJ)": 0.18, "r²SCAN-D4": 0.19, "B2GP-PLYP-D3(BJ)": 0.18, "CCSD(T)": 0.27}, {"member": "LaEt2(OH)", "note": "LaEt2(OH) has 2 further La–C contacts at a bonding distance (2.91, 2.92 Å) and 2 further La–H contacts at a bonding distance (2.51 Å).", "ωB97M-V": 0.21, "PBE0-D3(BJ)": 0.33, "r²SCAN-D4": 0.35, "B2GP-PLYP-D3(BJ)": 0.33, "CCSD(T)": 0.41}, {"member": "La(OH)3", "ωB97M-V": 0.17, "PBE0-D3(BJ)": 0.33, "r²SCAN-D4": 0.33, "B2GP-PLYP-D3(BJ)": 0.3, "CCSD(T)": 0.34}], "agreement": {"margin": 0.05, "all methods": {"on_each_member's_sign": {"agree": 3, "disagree": 0}, "on_each_pair's_order": {"agree": 2, "disagree": 0, "too_close_to_tell": 1}}, "PBE0-D3(BJ) against ωB97M-V": {"on_each_member's_sign": {"agree": 3, "disagree": 0}, "on_each_pair's_order": {"agree": 2, "disagree": 0, "too_close_to_tell": 1}, "mean_difference": 0.127, "mean_absolute_difference_as_percent_of_the_mean_size": 82.6, "mean_absolute_difference_in_changes_between_members_as_percent_of_their_mean_size": 46.2}, "r²SCAN-D4 against ωB97M-V": {"on_each_member's_sign": {"agree": 3, "disagree": 0}, "on_each_pair's_order": {"agree": 2, "disagree": 0, "too_close_to_tell": 1}, "mean_difference": 0.137, "mean_absolute_difference_as_percent_of_the_mean_size": 89.1, "mean_absolute_difference_in_changes_between_members_as_percent_of_their_mean_size": 38.5}, "B2GP-PLYP-D3(BJ) against ωB97M-V": {"on_each_member's_sign": {"agree": 3, "disagree": 0}, "on_each_pair's_order": {"agree": 2, "disagree": 0, "too_close_to_tell": 1}, "mean_difference": 0.117, "mean_absolute_difference_as_percent_of_the_mean_size": 76.1, "mean_absolute_difference_in_changes_between_members_as_percent_of_their_mean_size": 23.1}, "CCSD(T) against ωB97M-V": {"on_each_member's_sign": {"agree": 3, "disagree": 0}, "on_each_pair's_order": {"agree": 2, "disagree": 0, "too_close_to_tell": 1}, "mean_difference": 0.187, "mean_absolute_difference_as_percent_of_the_mean_size": 121.7, "mean_absolute_difference_in_changes_between_members_as_percent_of_their_mean_size": 23.1}}}, {"quantity": "the peak of the total cross section for ionisation by electrons, in Å²", "methods_and_checks": ["The binary-encounter-Bethe (BEB) model, on PySCF's Hartree–Fock orbitals with its threshold moved to DFT's ionisation energy, or on G₀W₀'s levels from ωB97X-D3(BJ). Both have core potentials beyond Ne. On 1 measured peak cross section of a transition metal's compound, BEB on Hartree–Fock's levels is off by 0.30 Å² (2.0%), but that is too few to judge."], "members": [{"member": "LaEt3", "note": "LaEt3 has 3 further La–C contacts at a bonding distance (2.90 Å) and 3 further La–H contacts at a bonding distance (2.45 Å).", "BEB on Hartree–Fock's levels": 24.0, "BEB on G₀W₀'s levels": 26.7}, {"member": "LaEt2(OH)", "note": "LaEt2(OH) has 2 further La–C contacts at a bonding distance (2.91, 2.92 Å) and 2 further La–H contacts at a bonding distance (2.51 Å).", "BEB on Hartree–Fock's levels": 19.5, "BEB on G₀W₀'s levels": 21.8}, {"member": "La(OH)3", "BEB on Hartree–Fock's levels": 10.6, "BEB on G₀W₀'s levels": 12.4}], "agreement": {"BEB on G₀W₀'s levels against BEB on Hartree–Fock's levels": {"on_each_member's_sign": {"agree": 3, "disagree": 0}, "on_each_pair's_order": {"agree": 3, "disagree": 0}, "mean_difference": 2.27, "mean_absolute_difference_as_percent_of_the_mean_size": 12.6, "mean_absolute_difference_in_changes_between_members_as_percent_of_their_mean_size": 6.7}}}, {"quantity": "the mean static electronic polarisability, in Å³", "methods_and_checks": ["ωB97M-V without its VV10 term, in PySCF, with all electrons in x2c-TZVPPall and diffuse functions. The polarisability is the electronic part alone, from the dipole in small static fields. The check that follows covers only the members that are marked as within it. On 16 measured polarisabilities (of hydrides, halides, three metallocenes and OsO4), ωB97M-V is off by a mean of 0.31 Å³ (3.6%), which passes the limit of 6% that was set beforehand, as do its trends."], "members": [{"member": "LaEt3", "note": "LaEt3 has 3 further La–C contacts at a bonding distance (2.90 Å) and 3 further La–H contacts at a bonding distance (2.45 Å).", "ωB97M-V": 19.7}, {"member": "LaEt2(OH)", "note": "LaEt2(OH) has 2 further La–C contacts at a bonding distance (2.91, 2.92 Å) and 2 further La–H contacts at a bonding distance (2.51 Å).", "ωB97M-V": 15.8}, {"member": "La(OH)3", "ωB97M-V": 8.17}]}]}